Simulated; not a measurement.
{"material": "amorphous Sb₃₁As₂₆Se₃₂Te₁₁", "family": "infrared chalcogenide glasses", "design": {"base": "Se", "second": "Te", "second_percent": 11, "third": "Sb", "third_percent": 31, "fourth": "As", "fourth_percent": 26}, "nominal_atomic_percent": {"As": 26.0, "Sb": 31.0, "Se": 32.0, "Te": 11.0}, "method": "One cell of this glass, which learned potentials quenched from the melt and DFT then relaxed. One cell's values scatter about the glass's. The melts were cooled under a load, which was chosen to bring six trial glasses near their measured densities. So fast a quench leaves more disorder than a real glass has, and the composition may really crystallise or unmix. VASP then calculated the cells in r²SCAN+rVV10 at one k-point, without spin. A cell counts as relaxed if no force is over 0.15 eV/Å. A learned potential proposes how the ions follow a strain or a field, and directions in which it slides are pinned. That can leave one cell's modulus a fifth too high. The moduli are Voigt's averages, an upper bound. Neighbours are counted within 0.4 Å of the sum of their covalent radii but not across four-membered rings, and their means are over the atoms. The mean bond length averages each kind of bond's median. The formation energy is from the elements' crystals and molecules, whose runs had their own cutoff and k-meshes, with no correction. The electrons' responses are plain r²SCAN's. The spectrum is of independent electrons on a finer mesh, with the empty bands raised by HSE06's shift. Tauc's line is fitted where α is 100,000 to 400,000 per cm. The index is at 1550 nm, from that spectrum alone. The index leaves out the defects' absorption, below the Tauc gap or under 0.25 eV in r²SCAN. A nearly gapless cell's index can be a fifth from the others'.", "check_against_measurements": {"summary": "Against measurements on chalcogenide films and glasses, this method's mean error, and its root-mean-square error in a change, were: density 3% low and 4% (32 cases, and 1 with no value); Young's modulus 14% low and 20% (32 cases); index 7% high and 11% (18 cases); dielectric constant κ 4% high and 24% (8 cases, and 2 with no value); Tauc gap 22% low and 29% (27 cases). Over amorphous materials of all sorts, they were 1% high and 2% for 50 bond lengths, and 1% high and 13% for 53 coordination numbers. Between like materials the Tauc gap did no better than predicting no change. There were too few cases to judge dielectric constant κ. No formation energy or thermal conductivity was compared.", "properties": {"density": {"bar": "met", "least_change_taken_as_resolved": "10%"}, "Young's modulus": {"bar": "missed, with an error in a change of 20%, against a bar of 13% and 44% for predicting no change", "least_change_taken_as_resolved": "22%"}, "refractive index": {"bar": "missed, with an error in a change of 11%, against a bar of 3.5% and 22% for predicting no change", "least_change_taken_as_resolved": "13%"}, "mean bond length": {"bar": "missed, with an error in a change of 2.7% among films, against a bar of 2% and 22% for predicting no change", "least_change_taken_as_resolved": "4%"}, "mean coordination number": {"bar": "missed, with an error in a change of 13% (15% among films), against a bar of 10% and 69% for predicting no change", "least_change_taken_as_resolved": "17%"}}, "failed": {"Tauc gap, between like materials": "an error in a change of 29%, against a bar of 9% and 24% for predicting no change"}}, "atoms_in_the_cell": {"As": 26, "Sb": 32, "Se": 32, "Te": 11}, "density_g_per_cm3": 5.283, "youngs_modulus_gpa": 20.592, "mean_coordination": 2.733, "mean_bond_length_angstrom": 2.664, "formation_energy_ev_per_atom": -0.035, "static_dielectric_constant": 29.65, "refractive_index": 4.037, "tauc_gap_ev": 0.753, "bulk_modulus_gpa": 16.523, "shear_modulus_gpa": 7.967, "electronic_dielectric_constant": 14.54, "hse06_gap_between_levels_at_gamma_ev": 1.106, "failures": [], "structure_from_the_learned_potential": {"cubic_cell_side_angstrom": 14.387, "positions_angstrom": {"As": [[9.609, 12.162, 0.407], [13.913, 2.386, 12.706], [10.933, 10.574, 13.43], [9.771, 0.066, 8.856], [4.563, 6.653, 1.611], [6.173, 0.568, 9.034], [11.292, 12.133, 11.554], [1.393, 10.549, 12.754], [6.818, 0.778, 11.348], [11.295, 1.955, 4.91], [11.198, 3.475, 6.836], [0.424, 10.957, 3.017], [13.44, 5.932, 5.1], [12.877, 11.616, 0.201], [2.012, 10.203, 10.398], [11.525, 13.658, 0.692], [9.331, 10.994, 2.549], [13.109, 2.643, 3.424], [8.989, 3.332, 9.891], [9.231, 2.226, 7.701], [13.535, 12.715, 12.434], [9.228, 1.145, 11.05], [4.473, 12.898, 3.366], [6.058, 11.578, 4.721], [6.16, 6.418, 14.164], [11.661, 14.329, 12.693]], "Sb": [[12.596, 4.851, 1.226], [2.812, 8.557, 14.102], [5.323, 8.777, 3.037], [2.521, 5.152, 7.273], [4.533, 11.61, 10.999], [3.044, 14.317, 5.15], [9.824, 7.113, 9.512], [10.533, 12.976, 3.915], [7.083, 13.393, 0.361], [13.064, 6.354, 7.682], [9.578, 5.618, 5.868], [5.544, 7.646, 7.138], [1.063, 11.863, 6.532], [0.881, 7.716, 10.173], [1.367, 4.062, 14.011], [9.736, 4.413, 13.147], [4.504, 11.583, 6.878], [0.683, 3.829, 4.856], [14.066, 0.136, 3.175], [13.437, 13.854, 5.994], [13.298, 2.351, 8.895], [5.965, 2.723, 0.024], [2.883, 0.949, 12.517], [7.533, 13.153, 6.425], [3.34, 2.465, 7.989], [9.588, 7.485, 1.739], [6.27, 5.317, 3.334], [7.453, 8.808, 13.953], [11.856, 9.965, 8.809], [9.236, 2.564, 3.24], [1.203, 7.399, 4.412], [6.336, 8.802, 11.285]], "Se": [[8.347, 0.035, 3.655], [4.53, 6.196, 5.196], [3.352, 3.585, 12.442], [3.139, 12.17, 13.173], [3.464, 9.266, 7.101], [13.828, 10.31, 5.154], [4.037, 7.732, 11.914], [0.526, 1.353, 6.99], [12.806, 8.491, 10.782], [11.139, 8.185, 6.949], [7.839, 3.723, 5.174], [6.663, 11.382, 8.296], [5.783, 10.26, 0.896], [4.278, 6.224, 8.93], [7.917, 5.115, 0.918], [2.894, 10.968, 3.485], [0.694, 4.734, 9.12], [0.549, 1.394, 10.778], [11.214, 2.855, 0.377], [0.796, 1.036, 14.277], [12.115, 14.303, 9.233], [10.882, 5.622, 3.052], [2.049, 1.187, 3.112], [1.699, 5.296, 2.931], [4.563, 0.469, 0.142], [9.415, 9.691, 9.82], [8.257, 1.29, 0.086], [8.097, 5.857, 7.952], [0.387, 8.302, 7.677], [4.74, 1.731, 5.898], [0.437, 8.714, 2.186], [11.209, 9.523, 2.492]], "Te": [[11.356, 6.66, 13.655], [5.187, 2.706, 2.7], [7.22, 12.609, 11.977], [7.702, 6.28, 11.318], [11.401, 4.163, 10.644], [0.403, 11.993, 9.354], [0.694, 6.847, 13.374], [7.895, 7.981, 4.148], [3.746, 13.98, 9.532], [9.806, 11.532, 6.199], [5.721, 3.196, 9.322]]}}, "structure_relaxed_by_dft": {"cubic_cell_side_angstrom": 14.537, "positions_angstrom": {"As": [[9.68, 12.358, 0.504], [13.991, 2.407, 12.829], [10.986, 10.821, 13.609], [9.883, 0.152, 8.928], [4.677, 6.828, 1.623], [6.182, 0.477, 9.196], [11.291, 12.416, 11.732], [1.373, 10.731, 12.791], [6.877, 0.775, 11.503], [11.507, 1.991, 5.034], [11.328, 3.565, 6.9], [0.593, 11.105, 3.019], [13.771, 5.873, 5.166], [12.976, 11.833, 0.205], [1.932, 10.488, 10.395], [11.603, 13.864, 0.761], [9.432, 11.162, 2.66], [13.303, 2.682, 3.472], [9.248, 3.46, 10.066], [9.373, 2.369, 7.866], [13.578, 12.968, 12.562], [9.284, 1.198, 11.133], [4.487, 12.944, 3.449], [6.159, 11.662, 4.789], [6.232, 6.39, 14.317], [11.701, 0.044, 12.914]], "Sb": [[12.771, 5.101, 1.305], [2.756, 8.683, 14.028], [5.538, 8.956, 2.997], [2.581, 5.151, 7.493], [4.55, 11.706, 11.119], [3.099, 14.426, 5.245], [9.9, 7.115, 9.537], [10.679, 13.098, 4.035], [7.148, 13.551, 0.398], [13.236, 6.339, 7.726], [9.593, 5.593, 5.864], [5.671, 7.545, 7.078], [0.974, 12.028, 6.635], [0.889, 7.934, 10.194], [1.281, 4.124, 14.117], [9.851, 4.524, 13.388], [4.544, 11.52, 6.914], [0.869, 3.772, 4.832], [14.143, 0.124, 3.246], [13.587, 14.127, 6.082], [13.435, 2.474, 9.038], [6.002, 2.744, 14.528], [2.869, 0.984, 12.705], [7.578, 13.238, 6.577], [3.408, 2.401, 8.087], [9.674, 7.634, 1.821], [6.258, 5.372, 3.316], [7.576, 8.703, 13.898], [12.084, 9.841, 8.698], [9.382, 2.473, 3.324], [1.321, 7.402, 4.436], [6.265, 8.774, 11.306]], "Se": [[8.483, 14.527, 3.752], [4.52, 6.074, 5.243], [3.354, 3.614, 12.645], [3.223, 12.264, 13.332], [3.588, 9.169, 7.271], [13.808, 10.712, 5.061], [4.025, 7.623, 11.99], [0.496, 1.53, 7.011], [12.946, 8.538, 10.83], [11.173, 8.023, 6.937], [7.931, 3.628, 5.153], [6.7, 11.469, 8.402], [6.079, 10.291, 0.837], [4.528, 6.094, 8.978], [8.042, 5.114, 0.961], [2.972, 10.994, 3.773], [0.726, 4.91, 9.307], [0.585, 1.516, 10.894], [11.398, 3.072, 0.475], [0.798, 1.111, 14.438], [12.238, 0.044, 9.394], [11.191, 5.985, 3.188], [2.068, 0.926, 3.092], [1.76, 5.36, 2.88], [4.625, 0.478, 0.108], [9.596, 9.673, 9.829], [8.301, 1.292, 0.116], [8.145, 5.818, 8.009], [0.194, 8.502, 7.677], [4.697, 1.836, 5.876], [0.47, 8.84, 2.286], [11.292, 9.667, 2.501]], "Te": [[11.43, 6.808, 13.858], [5.06, 2.849, 2.607], [7.246, 12.747, 12.154], [7.755, 6.325, 11.408], [11.669, 4.139, 10.941], [0.109, 12.122, 9.364], [0.649, 6.906, 13.34], [8.007, 8.071, 4.244], [3.731, 14.066, 9.655], [9.941, 11.729, 6.374], [5.797, 3.122, 9.396]]}}, "run_times": ["melt and quench on a learned NEP in LAMMPS, and an anneal on PET-MAD-S 1.6, 6 runs (99 to 101 atoms): 1,042 to 1,089 s each on 4 vCPUs (Intel Xeon).", "r²SCAN+rVV10 relaxation in VASP, 6 runs (99 to 101 atoms): 309 to 1,557 s each on 16 vCPUs (AMD EPYC, Intel Xeon).", "r²SCAN response to a field in VASP, 4 runs (99 to 101 atoms): 1,604 to 5,087 s each on 16 vCPUs (AMD EPYC, Intel Xeon).", "r²SCAN+rVV10 elastic constants in VASP, 6 runs (99 to 101 atoms): 659 to 1,147 s each on 16 vCPUs (AMD EPYC, Intel Xeon).", "HSE06 levels in VASP, 4 runs (99 to 101 atoms): 157 to 279 s each on 16 vCPUs (AMD EPYC, Intel Xeon).", "r²SCAN optical spectrum in VASP, 4 runs (99 to 101 atoms): 375 to 502 s each on 16 vCPUs (AMD EPYC, Intel Xeon).", "r²SCAN+rVV10 force constants in VASP, 3 runs (99 to 101 atoms): 551 to 2,365 s each on 16 vCPUs (AMD EPYC)."]}